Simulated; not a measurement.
{"step": "Ni(CH2CHCH2)2* → Ni(CH2CHCH2)(CH2CHCH)* + H*", "face": "NiAl(110)", "about": "Part of a network of reactions for the thermal atomic layer deposition of NiAl on itself. The slab was cut from the crystal at rev-vdW-DF2's lattice (a = 2.881 Å), and is 6.2 Å thick, with its lowest 50% of atoms held and Al and Ni outermost. In rev-vdW-DF2 it had the lowest surface energy of 8 endings of 5 low-index faces that aren't polar, each in its smallest cell, at chemical potentials midway between those of the film's equilibria with its two neighbouring solids. In rev-vdW-DF2's tests of this slab with Cl, CO and an adatom, a finer k-mesh than the energies' moved an energy of adsorption by up to 0.02 eV (1.2%), a wider cell (where the site was the same) by 0.01 eV (1.1%), and more held layers by 0.04 eV (2.9%), where the percentages are of those energies' mean size.", "method": "Plane-wave PAW DFT in our DFT code. rev-vdW-DF2 made the structures and vibrations, from starts that learned potentials proposed, and r²SCAN+rVV10, optB88-vdW and RPBE are single points on those structures. optB88-vdW is close kin to rev-vdW-DF2, so their agreement shows little, and RPBE has no dispersion, so it binds large fragments too weakly. A star marks what is adsorbed. Each fragment is alone in its cell on a clean face, where a film that grows is crowded and rough. Energies are electronic, with no zero-point energy unless they say so. The slab is Al32Ni32, with its lowest 32 atoms held, in a cell of 0.94 nm² by 25 Å, with a dipole correction. Its k-mesh is 2×2 shifted for structures and 3×3 for energies, which are extrapolated from a Gaussian smearing of 0.2 eV. Each energy had a search for lower electronic states. rev-vdW-DF2's also tested for a magnet, and the other methods have spin only where it found one. Wavenumbers are with the slab held still, so by the reduced mass the stretch of a bond to one of its atoms is too low, by up to about half where that atom is much the lighter. Reactants and products are each at their lowest found, and apart, from runs that aren't among those timed here. For a metal complex that any cycle doses, a whole silane, H2, O2, O3 and N2O, that is only among the forms in which it lands from the gas. Free molecules and solids were relaxed in rev-vdW-DF2 too, in cells and meshes of their own, and each method has one cutoff for them and the slab. Atoms count as bonded within 1.22 times the sum of their covalent radii plus 0.1 Å, and hollows of different stacking aren't told apart.", "search": "The learned potential PET-MAD began 18 scans and 40 guesses with the bonds half made, and refined the lowest, which it also tried at 24 other places. Another learned potential climbed from 32 copies of the lowest tops. DFT tried 4 of the lowest paths, and a lower one may exist. Moves between sites and conformers are taken to be faster than the step. One calculator jumped between all these structures, which is the likely cause of any warning on its trajectory's energy.", "known_errors": ["Against 15 barriers of small molecules on Ru, Rh, Ir and NiAl, derived from measurements (three are those of functionals that match molecular beams, one of them RPBE), the mean absolute error was 0.41 eV (46% of the mean size) in rev-vdW-DF2, 0.50 (55%) in r²SCAN+rVV10, 0.35 (39%) in optB88-vdW and 0.16 (18%) in RPBE. On average rev-vdW-DF2 put the 7 from the gas 0.56 eV (77%) too low, the 5 splittings on the surface 0.29 eV (31%) too low and the 3 recombinations 0.28 eV (22%) too high. In rev-vdW-DF2, 29 differences between them of over 0.2 eV (0.87 on average) were 58% off, and 86% had the right sign. So rev-vdW-DF2 missed our pass mark (0.2 eV and 25%, with differences under 50% off and 85% right in sign). RPBE met it. Trends between faces are barely tested. No measured case had a halogen, a precursor or a large ligand, or was on Mo or a silicide.", "In all 26 whole reactions that were checked against tabulated enthalpies (of metal halides, carbonyls and RuO₄), all four methods put the way from the gaseous precursor to the film too far uphill, by a mean 1.6 to 1.9 eV a molecule (47% to 57% of the mean size). Their spread doesn't show this error, and how it's shared among the steps is unknown.", "A random 162 steps were searched again on PET-MAD alone, about three times as hard and from another seed. In rev-vdW-DF2 its top was over 0.1 eV lower (about 14% of a typical barrier) in 24, and that much higher in 11. Only 10 of the lower ones were converged saddles that lead to the products, and those were at most 0.5 eV lower.", "As a test of the program alone, VASP made r²SCAN+rVV10 single points on the same structures for 1099 steps of smaller fragments without spin. Its barriers differed from our DFT code's by a mean 0.004 eV (0.6% of their mean size), and by at most 0.03."], "outcome": "The top is a saddle that was converged on DFT's forces, with a negative curvature along its mode. DFT relaxations from its two sides gave the structures before and after it. Those could stop at 0.05 eV/Å, so either may be a shelf and no true minimum.", "top_above_the_reactants_eV": {"rev-vdW-DF2": 0.64, "r²SCAN+rVV10": 0.57, "optB88-vdW": 0.77, "RPBE": 0.75, "range": "0.20 eV, 29% of their mean size (0.20 eV without RPBE)"}, "top_above_the_free_molecule_eV": {"rev-vdW-DF2": -0.32, "r²SCAN+rVV10": -0.53, "optB88-vdW": -0.22, "RPBE": 1.31, "range": "1.84 eV, 309% of their mean size (0.31 eV without RPBE)", "signs": "differ, but only by RPBE's"}, "reaction_energy_eV": {"rev-vdW-DF2": -0.47, "r²SCAN+rVV10": -0.69, "optB88-vdW": -0.31, "RPBE": -0.46, "range": "0.38 eV, 79% of their mean size (0.38 eV without RPBE)", "signs": "agree"}, "rates": {"about": "By transition-state theory, at kT/h over the highest in free energy of the top and the two sides, with no tunnelling, diffusion or count of equivalent paths. Where two fragments meet, a constant is per site, and is to be multiplied by both coverages. The adsorbate's atoms vibrate harmonically on a rigid slab, with imaginary modes and those under 50 cm⁻¹ raised to that, which understates the entropy of what is loosely bound.", "°C": [200, 300, 400], "forward": {"rev-vdW-DF2_zero_point_change_to_the_top_eV": -0.13, "rev-vdW-DF2_prefactor_over_the_top_at_300_°C_per_s": "8.6e+12", "log10_rate_constant_per_s": {"rev-vdW-DF2": [7.4, 8.4, 9.1], "r²SCAN+rVV10": [8.2, 9.1, 9.7], "optB88-vdW": [6.0, 7.3, 8.2], "RPBE": [6.3, 7.5, 8.4], "range": [2.2, 1.8, 1.5], "range_without_RPBE": [2.2, 1.8, 1.5]}}, "backward": {"rev-vdW-DF2_zero_point_change_to_the_top_eV": -0.03, "rev-vdW-DF2_prefactor_over_the_top_at_300_°C_per_s": "6.6e+12", "log10_rate_constant_per_s": {"rev-vdW-DF2": [1.2, 3.3, 4.8], "r²SCAN+rVV10": [-0.4, 2.0, 3.7], "optB88-vdW": [1.6, 3.6, 5.0], "RPBE": [0.2, 2.5, 4.1], "range": [2.0, 1.6, 1.3], "range_without_RPBE": [2.0, 1.6, 1.3]}}, "from_the_gas": {"about": "Of an ideal gas that is trapped at every collision, and then either leaves or takes this step, on 15 sites a nm².", "collisions_per_site_and_s_at_10_Pa": [6800.0, 6200.0, 5700.0], "log10_chance_per_collision": {"rev-vdW-DF2": [-0.5, -1.1, -1.5], "r²SCAN+rVV10": [0.0, -0.1, -0.3], "optB88-vdW": [-1.5, -2.0, -2.3], "RPBE": [-17.8, -15.4, -13.7], "range": [17.8, 15.3, 13.4], "range_without_RPBE": [1.5, 1.9, 2.0]}}}, "in_rev-vdW-DF2": {"apart": {"Ni(CH2CHCH2)2*": "Ni to 2 Al and 2 Ni; C to 1 Al (×2)", "Ni(CH2CHCH2)(CH2CHCH)*": "Ni to 2 Al and 2 Ni; C to 1 Al and 1 Ni; C to 1 Ni (×2)", "H*": "H to 1 Al and 2 Ni"}, "along_the_path": {"before": {"eV_against_the_top_on_the_structures_mesh": -0.61, "parting_C7–H8_Å": 1.13, "bonded": "Ni to 2 Al and 2 Ni; C to 1 Al and 1 Ni"}, "top": {"eV_against_the_top_on_the_structures_mesh": 0.0, "parting_C7–H8_Å": 1.79, "bonded": "Ni to 2 Al and 2 Ni; C to 1 Al and 2 Ni; H to 1 Ni"}, "after": {"eV_against_the_top_on_the_structures_mesh": -0.5, "parting_C7–H8_Å": 3.16, "bonded": "Ni to 2 Al and 2 Ni; C to 1 Al and 2 Ni; H to 1 Al and 2 Ni; H to 1 Al"}}, "at_the_top": {"bonds_to_the_slab_Å": {"Ni1–Ni(s)": [2.45, 2.6], "Ni1–Al(s)": [2.52, 2.57], "C7–Ni(s)": [2.01, 2.04], "C7–Al(s)": [2.29], "H8–Ni(s)": [1.5]}, "own_bonds_Å": {"Ni1–C2": 2.11, "Ni1–C5": 2.13, "C2–C5": 1.4, "C5–C7": 1.46, "Ni1–C10": 2.22, "Ni1–C13": 1.99, "C10–C13": 1.43, "Ni1–C15": 2.11, "C13–C15": 1.41}, "bader_charge_e": -1.19, "bader_charges_e": {"Ni1": -0.09, "C2": -0.13, "C5": -0.06, "C7": -0.48, "C10": -0.26, "C13": -0.08, "C15": -0.13}, "work_function_eV": {"clean": 4.89, "with_it": 4.0}, "d_band_centre_of_the_bonded_atoms_when_clean_eV": -1.53, "largest_move_of_a_slab_atom_Å": 0.31, "wavenumbers_cm-1": "687i 65 94 103 128 135 163 171 235 248 258 303 332 337 380 392 445 523 535 682 709 730 844 853 875 888 915 919 934 954 981 1074 1183 1209 1228 1312 1372 1388 1433 1469 1479 1823 2658 2970 2990 3007 3026 3036 3074 3081 3114", "structure_Å": "Ni1 0.00 0.00 1.78; C2 0.23 -1.87 2.73; H3 0.76 -2.60 2.12; H4 0.67 -1.74 3.72; C5 -1.14 -1.61 2.57; H6 -1.67 -1.22 3.45; C7 -2.01 -1.90 1.43; H8 -2.52 -3.61 1.51; H9 -3.02 -1.55 1.78; C10 -1.20 1.58 2.77; H11 -2.21 1.37 3.13; H12 -1.08 2.58 2.34; C13 -0.10 1.02 3.48; H14 -0.29 0.35 4.33; C15 1.23 1.18 3.02; H16 1.52 2.06 2.45; H17 2.05 0.67 3.54; Al(s) 1.68 -0.91 0.13; Al(s) -1.51 1.33 0.18; Ni(s) -0.95 -1.20 -0.13; Ni(s) 0.99 1.47 -0.12; Al(s) -3.36 -0.89 -0.12; Ni(s) -2.31 -3.36 0.05"}}, "notes": ["In RPBE the reactant lies above the free molecule at this structure, so that method's rates here mean little."], "run_times": ["a search for a fragment's poses with the learned potential PET-MAD (81 atoms): 449 s on 16 vCPUs (AMD EPYC).", "a search for a step's saddles with the learned potential PET-MAD (81 atoms): 453 s on 16 vCPUs (AMD EPYC).", "rev-vdW-DF2 search for a saddle and its ends in our DFT code, with the learned potential PET-MAD choosing the steps, 2 runs (81 atoms): 297 to 469 s each on 16 vCPUs (AMD EPYC).", "rev-vdW-DF2 relaxation of a slab in our DFT code (64 atoms): 23 s on 16 vCPUs (AMD EPYC).", "rev-vdW-DF2 single point on a slab in our DFT code, with a search for lower electronic states, 3 runs (64 to 81 atoms): 12 to 166 s each on 16 vCPUs (AMD EPYC).", "r²SCAN+rVV10 single point on a slab in our DFT code, with a search for lower electronic states, 2 runs (64 to 81 atoms): 68 to 114 s each on 16 vCPUs (AMD EPYC).", "optB88-vdW single point on a slab in our DFT code, with a search for lower electronic states, 2 runs (64 to 81 atoms): 25 to 33 s each on 16 vCPUs (AMD EPYC).", "RPBE single point on a slab in our DFT code, with a search for lower electronic states, 2 runs (64 to 81 atoms): 17 to 20 s each on 16 vCPUs (AMD EPYC).", "searches for saddles and their ends with a learned potential, and not DFT (81 atoms): 22 s on one shared H100.", "rev-vdW-DF2 force constants of an adsorbate by finite differences in our DFT code, 3 runs (81 atoms): 276 to 303 s each on 16 vCPUs (AMD EPYC)."]}